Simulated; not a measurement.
{"formula": "C3H3O3F4", "space_group": "C2/c", "property": "spin–orbit splittings at the band edges", "method": {"name": "r²SCAN with spin–orbit coupling", "program": "dft", "known_error": "In our tests on 11 semiconductors with no atom heavier than tellurium, r²SCAN's split-off energies were typically 5% under the measured ones (in Carrier and Wei, arXiv:cond-mat/0403409), while its gaps are usually too narrow, and its spin splittings have had only one test against measurement (Sakano et al., arXiv:1205.3005)."}, "notes": ["The bands, and so the gap, were made self-consistent with spin–orbit coupling, with no atom moved.", "The crystal has an inversion, which with time reversal keeps every level twofold, so no band's spins are split.", "Coordinates of k are in the reciprocal axes of the conventional cell.", "The remaining notes are on the crystal's structure and ground state.", "In a crystal of molecules, the gap in r²SCAN+rVV10 was typically 35 to 45% narrower than by G₀W₀ in our tests."], "values": {"r²SCAN_gap_without_the_coupling_eV": 5.27, "r²SCAN_gap_with_the_coupling_eV": 5.27, "valence_top_at": "near k = (1, 0.17, 0)", "conduction_bottom_at": "Γ", "valence_spin_splitting_meV": 0, "valence_spin_splitting_coefficient_α_eV_Å": 0, "conduction_spin_splitting_meV": 0, "conduction_spin_splitting_coefficient_α_eV_Å": 0}, "structure": {"cell": {"a": 21.492, "b": 4.917, "c": 10.657, "beta": 111.86}, "sites": [["C", "8f", 0.0249, 0.2197, 0.325], ["C", "8f", 0.0984, 0.2806, 0.3415], ["C", "8f", 0.1491, 0.2025, 0.4835], ["H", "8f", 0.1774, 0.287, 0.675], ["H", "8f", 0.2086, 0.1177, 0.8589], ["H", "8f", 0.2444, 0.151, 0.1535], ["O", "8f", 0.1405, 0.3399, 0.5779], ["O", "8f", 0.1917, 0.0285, 0.4949], ["O", "8f", 0.2265, 0.2024, 0.7961], ["F", "8f", 0.0052, 0.4092, 0.3929], ["F", "8f", 0.0237, 0.0262, 0.8802], ["F", "8f", 0.1049, 0.4515, 0.8213], ["F", "8f", 0.1127, 0.8612, 0.7469]], "relaxed_in": "r²SCAN+rVV10", "starting_structure": "a measured one from the Crystallography Open Database"}, "ground_state": {"method": "r²SCAN+rVV10", "program": "dft", "energy_above_hull_meV_per_atom": 175, "magnetic_order": "none"}, "notes_on_the_results": {"notes": ["Without the coupling, neither edge is a threefold level that lies clear of the other bands, so no split-off energy is given.", "The remaining notes are on the crystal's structure and ground state.", "Its volume ends 9% smaller and its cell's b ends 6% shorter than in the measured structure from which it began. The calculation leaves out thermal and zero-point expansion."]}, "run_times": {"this_property": ["r²SCAN single point, 2 runs (52 atoms): 11 s (24 k-points) and 21 s (80 k-points) on 16 vCPUs.", "r²SCAN single point with band energies, 2 runs (52 atoms, 24 k-points): 11 s (bands at 24 k-points) and 18 s (bands at 50 k-points) on 16 vCPUs (AMD EPYC).", "r²SCAN+SOC single point with band energies (52 atoms, 24 k-points, with a search for the band edges over many further k-points): 27 s on 16 vCPUs (AMD EPYC).", "Together these used 23 vCPU-minutes."]}}